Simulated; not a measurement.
{"formula": "CuCrF6", "space_group": "P-1", "property": "magnetic ground state among collinear orders", "method": {"name": "r²SCAN+U (U = 3 eV on Cu and 1 eV on Cr)", "program": "dft", "known_error": "On oxides and halides with a U in our tests, it told rightly whether a magnet has a net moment or is an antiferromagnet in 158 of 184, missed measured ordered moments by 0.3 μB on average, and gave an order to 10 of 11 that really have none. Its competing phases and elements may have used one too. Put on one zero, their energies agreed within 0.13 meV per atom in nine of ten, but about one magnetic run in fifty ended in another state."}, "notes": ["The moments are spins alone, and a site's is that within a sphere whose radius is about 0.4 of its atom's shortest bond.", "In our tests on five chlorides and bromides, the gap in r²SCAN with a U was up to 1.5 eV too narrow. We have tested no fluoride, whose gap may be several eV too narrow.", "With a U, an order of the d orbitals can distort a crystal far more than it really does."], "caution": "Some of these results are doubtful; see the notes after them.", "values": {"magnetic_order": "ferrimagnetic", "kind_of_order_is_decided_in_this_method": true, "net_moment_μB_per_formula_unit": 1.0, "magnetisation_T": 0.12, "site_moments_μB": {"Cu": -0.83, "Cr": 1.62}, "list_of_orders": [{"order": "the ground state's order (spins opposed in all of the Cr–Cu pairs at 3.53 Å, all at 3.65 Å, all at 3.68 Å and none of the Cu–Cu pairs at 4.97 Å)", "energy_meV_per_magnetic_atom": -11.5}, {"order": "spins opposed in all of the Cr–Cu pairs at 3.53 Å, all at 3.65 Å, none at 3.68 Å and all of the Cu–Cu pairs at 4.97 Å", "energy_meV_per_magnetic_atom": -8.8}, {"order": "spins opposed in all of the Cr–Cu pairs at 3.53 Å, none at 3.65 Å, all at 3.68 Å and none of the Cu–Cu pairs at 4.97 Å", "energy_meV_per_magnetic_atom": -7.7}, {"order": "parallel spins", "energy_meV_per_magnetic_atom": 0}]}, "structure": {"cell": {"a": 4.826, "b": 4.971, "c": 5.236, "alpha": 92.74, "beta": 115.69, "gamma": 119.04}, "sites": [["Cu", "1a", 0, 0, 0], ["Cr", "1g", 0, 0.5, 0.5], ["F", "2i", 0.1325, 0.8811, 0.7472], ["F", "2i", 0.1349, 0.7237, 0.2696], ["F", "2i", 0.4694, 0.6053, 0.7346]], "relaxed_in": "r²SCAN+U (U = 3 eV on Cu and 1 eV on Cr)", "starting_structure": "a calculated one, made by putting other elements into a structure from the Materials Project or the Crystallography Open Database and relaxing it with the learned potential PET-OMat"}, "ground_state": {"method": "r²SCAN+U", "program": "dft", "energy_above_hull_meV_per_atom": 0}, "notes_on_the_results": {"notes": ["By their coarse meshes of k-points, the list's energies can be several meV off.", "The crystal's relaxation began in space group R-3 with 8 atoms in the primitive cell, and didn't keep that symmetry.", "Spins are opposed in all of the Cr–Cu pairs at 3.52 Å and in all at 3.62 Å. The pairs that F bridges at over 140° are Cr–F–Cu at 3.62 Å (141°), all opposed.", "This is the lowest state found from 13 collinear starts. The list's distances and energies, per Cu or Cr atom, are from rougher runs with fewer k-points, on the structure relaxed from parallel spins. With the two compared states relaxed and with the full k-points, this state lies 12.5 meV per Cu or Cr atom below parallel spins. The list leaves out further states, from −5.9 up.", "The electrons with a U may settle in several states, and this is the lowest that a search found in this cell. The orbitals with a U have less symmetry than the starting structure, and the atoms were free to follow. A run that starts from free atoms' orbitals, with high parallel spins, ends instead in a metal. That lies 19 meV per atom above the lowest state that a search of the orbitals finds, with both on a starting guess that a learned potential had relaxed and DFT hadn't."]}}